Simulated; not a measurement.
{"formula": "CaSeO3", "space_group": "P2_1", "property": "spin–orbit splittings at the band edges", "method": {"name": "r²SCAN with spin–orbit coupling", "program": "dft", "known_error": "In our tests on 11 semiconductors with no atom heavier than tellurium, r²SCAN's split-off energies were typically 5% under the measured ones (in Carrier and Wei, arXiv:cond-mat/0403409), while its gaps are usually too narrow, and its spin splittings have had only one test against measurement (Sakano et al., arXiv:1205.3005)."}, "notes": ["The bands, and so the gap, were made self-consistent with spin–orbit coupling, with no atom moved.", "Coordinates of k are in the reciprocal axes of the conventional cell.", "The remaining notes are on the crystal's structure and ground state.", "The gap in r²SCAN is typically 20 to 30% too narrow, by our tests."], "caution": "The crystal's structure or ground state is in some doubt; see the notes after the results.", "values": {"r²SCAN_gap_without_the_coupling_eV": 4.53, "r²SCAN_gap_with_the_coupling_eV": 4.52, "valence_top_at": "Γ", "conduction_bottom_at": "zone-boundary point k = (0.5, 0.5, −0.5)", "valence_spin_splitting_meV": 0, "valence_spin_splitting_coefficient_α_eV_Å": "under 0.05", "conduction_spin_splitting_meV": 0}, "structure": {"cell": {"a": 8.577, "b": 5.586, "c": 11.194, "beta": 110.32}, "sites": [["Ca", "2a", 0.0029, 0, 0.1363], ["Ca", "2a", 0.0215, 0.051, 0.614], ["Ca", "2a", 0.2971, 0.0109, 0.9523], ["Se", "2a", 0.2277, 0.5137, 0.1637], ["Se", "2a", 0.2843, 0.0666, 0.4697], ["Se", "2a", 0.3206, 0.5651, 0.7674], ["O", "2a", 0.0564, 0.5747, 0.2012], ["O", "2a", 0.1604, 0.2817, 0.0579], ["O", "2a", 0.1643, 0.7565, 0.7657], ["O", "2a", 0.1661, 0.8385, 0.4928], ["O", "2a", 0.1779, 0.2916, 0.5104], ["O", "2a", 0.1987, 0.7396, 0.0552], ["O", "2a", 0.2285, 0.0867, 0.3106], ["O", "2a", 0.2318, 0.3095, 0.7995], ["O", "2a", 0.4565, 0.653, 0.9119]], "relaxed_in": "r²SCAN", "starting_structure": "a calculated one from the Alexandria database"}, "ground_state": {"method": "r²SCAN", "program": "dft", "energy_above_hull_meV_per_atom": 14, "magnetic_order": "none"}, "notes_on_the_results": {"notes": ["Without the coupling, neither edge is a threefold level that lies clear of the other bands, so no split-off energy is given.", "Spins at the valence edge: the band's two branches lie within 1 meV of each other. Near Γ they have no splitting that is linear in k, or one with a coefficient under 0.05 eV Å.", "Spins at the conduction edge: the band's two branches lie within 1 meV of each other. At the zone-boundary point k = (0.5, 0.5, −0.5) the level is fourfold, or nearly, so no one linear coefficient describes it. In the directions that were tried, a step of 0.004 Å⁻¹ parts the two levels nearest the gap as an α of up to 0.06 eV Å would, which doesn't count.", "The remaining notes are on the crystal's structure and ground state.", "The crystal lies 14 meV per atom above another structure of this formula, one from the Materials Project in space group P2_1/c."]}, "run_times": {"this_property": ["r²SCAN+SOC single point with band energies (30 atoms, 24 k-points, with a search for the band edges over many further k-points): 3.1 min on 16 vCPUs (AMD EPYC)."]}}